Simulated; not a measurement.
{"formula": "InTaO4", "space_group": "P2/c", "property": "shifts of the vibrations at Γ with pressure", "method": {"name": "harmonic modes at Γ, from force constants by perturbation theory in r²SCAN, in cells with 2% less and more volume, with the shape and atoms relaxed", "program": "The DFT code, with our own scripts for the modes and their slopes", "known_error": "In our tests on 14 insulators without moments, half of 62 measured slopes, all under 10 cm⁻¹ per GPa, were met within 0.4, and nine in ten within 1.1."}, "notes": ["A Grüneisen parameter is −d ln ν/d ln V, and a slope is that times the frequency over the bulk modulus, both at zero pressure and 0 K.", "In our tests, two codes' Grüneisen parameters differed by up to 0.15 for lines above 170 cm⁻¹, and mostly by up to 0.4 for those from 90 to 150, and none under 90 was compared. For a line near 90 cm⁻¹ that pressure softens fast, they were −5.9 and −4.4.", "Polar modes are taken at their transverse frequencies.", "The cell's angles change too, so the axes' changes needn't add up to the volume's.", "The values leave out spin–orbit coupling.", "The remaining notes are on the crystal's structure and ground state.", "In a wide-gap oxide of Ti, V, Nb, Ta, Mo or W, the gap in r²SCAN is typically 0 to 15% below the measured edge of absorption, by our tests."], "values": {"highest_mode_slope_cm-1_per_GPa": 4.8, "highest_mode_gruneisen_parameter": 1.11, "least_gruneisen_parameter_of_modes_from_50_cm-1": -1.62, "modes": [{"frequency_cm-1": 108, "symmetry": "Bg", "allowed_in": "Raman", "gruneisen_parameter": 1.5, "slope_cm-1_per_GPa": 0.8, "kinetic_energy_and_motion": "Ta 69%, In 26%"}, {"frequency_cm-1": 114, "symmetry": "Ag", "allowed_in": "Raman", "gruneisen_parameter": 0.5, "slope_cm-1_per_GPa": 0.3, "kinetic_energy_and_motion": "Ta 47%, In 47%"}, {"frequency_cm-1": 218, "symmetry": "Ag", "allowed_in": "Raman", "gruneisen_parameter": 1.74, "slope_cm-1_per_GPa": 2.0, "kinetic_energy_and_motion": "In 50%, Ta 43%"}, {"frequency_cm-1": 224, "symmetry": "Bu", "allowed_in": "infrared", "gruneisen_parameter": -1.62, "slope_cm-1_per_GPa": -1.9, "kinetic_energy_and_motion": "O 90%"}, {"frequency_cm-1": 276, "symmetry": "Ag", "allowed_in": "Raman", "gruneisen_parameter": -0.29, "slope_cm-1_per_GPa": -0.4, "kinetic_energy_and_motion": "O 96%"}, {"frequency_cm-1": 361, "symmetry": "Ag", "allowed_in": "Raman", "gruneisen_parameter": 0.79, "slope_cm-1_per_GPa": 1.5, "kinetic_energy_and_motion": "O 99%"}, {"frequency_cm-1": 410, "symmetry": "Ag", "allowed_in": "Raman", "gruneisen_parameter": 0.78, "slope_cm-1_per_GPa": 1.7, "kinetic_energy_and_motion": "O 97%"}, {"frequency_cm-1": 517, "symmetry": "Ag", "allowed_in": "Raman", "gruneisen_parameter": 1.19, "slope_cm-1_per_GPa": 3.2, "kinetic_energy_and_motion": "O 99%; stretches Ta–O"}, {"frequency_cm-1": 656, "symmetry": "Ag", "allowed_in": "Raman", "gruneisen_parameter": 1.43, "slope_cm-1_per_GPa": 5.0, "kinetic_energy_and_motion": "O 97%; stretches Ta–O"}, {"frequency_cm-1": 820, "symmetry": "Ag", "allowed_in": "Raman", "gruneisen_parameter": 1.11, "slope_cm-1_per_GPa": 4.8, "kinetic_energy_and_motion": "O 98%; stretches Ta–O"}], "other_modes_as_cm-1_and_gruneisen_parameter": [[144, 1.4], [154, -0.7], [167, 0.4], [181, 1.37], [184, 0.57], [185, -0.51], [263, 1.26], [287, 1.34], [293, -0.02], [300, 0.65], [330, 0.03], [336, 2.11], [416, 1.96], [447, 1.5], [472, 1.44], [481, 1.41], [497, 2.12], [519, 1.65], [600, 1.72], [614, 1.64], [645, 1.61], [680, 1.55], [777, 0.98]], "bulk_modulus_GPa": 190, "percent_change_of_axes_for_1_percent_of_volume": {"a": 0.28, "b": 0.41, "c": 0.31}}, "measured": ["The measured highest Raman-active phonon that isn't an LO mode is 829 cm⁻¹, at room temperature, by Raman scattering, on a polycrystal (Errandonea et al., arXiv:1610.06739, 2016).", "A measured frequency includes anharmonicity, which a harmonic one leaves out, and a mode that the measurement doesn't see can lie higher.", "Measured: bulk modulus 179 GPa (wolframite).", "Measured: bulk modulus 179 GPa (powder, X-ray diffraction under pressure)."], "structure": {"cell": {"a": 4.843, "b": 5.799, "c": 5.168, "beta": 91.31}, "sites": [["In", "2e", 0, 0.1772, 0.25], ["Ta", "2f", 0.5, 0.6733, 0.25], ["O", "4g", 0.2404, 0.1202, 0.5994], ["O", "4g", 0.2856, 0.3969, 0.0633]], "relaxed_in": "r²SCAN", "starting_structure": "a measured one from the Crystallography Open Database"}, "ground_state": {"method": "r²SCAN", "program": "dft", "energy_above_hull_meV_per_atom": 0, "magnetic_order": "none"}, "notes_on_the_results": {"notes": ["A separate calculation of its harmonic spectrum, by frozen waves, found no imaginary mode at its own wavevectors."]}, "run_times": {"this_property": ["r²SCAN relaxation in a fixed cell, 7 runs (12 atoms, 256 k-points): from 10 s (2 steps) to 51 s (4 steps) on 16 vCPUs (AMD EPYC), summing to 3.0 min.", "r²SCAN DFPT Γ-point phonons with their ground state, 3 runs (12 atoms, 72 k-points): 1.7 to 2.0 min each on 16 vCPUs (AMD EPYC), summing to 5.5 min.", "Together these used 2.3 vCPU-hours."]}}